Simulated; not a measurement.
{"formula": "K6TeBr4", "space_group": "Cmcm", "property": "relaxed structure and formation energy", "method": {"name": "r²SCAN+rVV10", "program": "dft"}, "notes": ["A learned potential took the relaxation's first steps, and DFT finished it. No distortion of lower symmetry was looked for, except any that an order of spins or orbitals brings, so the crystal may be unstable against one.", "The values with spin–orbit coupling rest on a further run, with no atom moved. All the others leave it out.", "The hull is built from a list of measured and predicted phases of these elements, in the same method. Most of those were relaxed by a learned potential and then loosely by DFT, which in a few left the potential's cell as it was.", "A label such as K1 counts that element's sites, in the structure's order.", "The formation energy is relative to bcc K, trigonal Te and solid Br₂.", "Our list of phases has no other structure of this formula, so none was compared.", "The gap in r²SCAN+rVV10 is typically 20 to 30% too narrow, by our tests."], "values": {"formation_energy_eV_per_atom": -1.734, "energy_above_hull_meV_per_atom": 34, "cohesive_energy_eV_per_atom": 3.0, "band_gap_eV": 1.94, "gap_is_direct": true, "least_direct_gap_eV": 1.94, "density_g_per_cm3": 2.74, "volume_Å3_per_atom": 37.52, "magnetic_order": "none", "formation_energy_with_spin_orbit_eV_per_atom": -1.731, "band_gap_with_spin_orbit_eV": 1.88, "least_direct_gap_with_spin_orbit_eV": 1.88, "dimensions_of_bonding": 3, "is_polar": false, "nearest_neighbours_Å": {"K–Br": 3.17, "K–Te": 3.34}, "neighbours": {"K1": "6 Br (2 at 3.22 and 4 at 3.30 Å) [KBr₆ octahedron]", "K2": "2 Br at 3.17 Å and 2 Te at 3.34 Å [KBr₂Te₂, with angles of 91, 108 and 126°]", "K3": "5 Br (2 at 3.29, 2 at 3.31 and 1 at 3.32 Å) and 1 Te at 3.95 Å [KBr₅Te octahedron, angles 85 to 96°]", "K4": "3 Br (1 at 3.20 and 2 at 3.33 Å) and 2 Te at 3.48 Å [KBr₃Te₂ square pyramid]", "Te": "8 K (2 at 3.34, 4 at 3.48 and 2 at 3.95 Å)", "Br1 and Br2": "6 K at 3.17 to 3.33 Å"}, "shortest_distances_of_other_pairs_Å": {"K–K": 3.89}, "lowest_mixture_of_other_formulas": [{"formula": "KBr", "space_group": "Fm-3m", "share_of_atoms": 0.727, "formation_energy_eV_per_atom": -1.979, "structure_is_from": "the Materials Project"}, {"formula": "K2Te", "space_group": "Fm-3m", "share_of_atoms": 0.273, "formation_energy_eV_per_atom": -1.205, "structure_is_from": "the Materials Project"}], "energy_above_that_mixture_meV_per_atom": 34}, "structure": {"cell": {"a": 4.769, "b": 15.118, "c": 22.897}, "sites": [["K", "4a", 0, 0, 0], ["K", "4c", 0, 0.187, 0.25], ["K", "8f", 0, 0.2649, 0.5924], ["K", "8f", 0, 0.4495, 0.1651], ["Te", "4c", 0, 0.8413, 0.25], ["Br", "8f", 0, 0.0923, 0.1267], ["Br", "8f", 0, 0.361, 0.0381]], "relaxed_in": "r²SCAN+rVV10", "before_relaxation": {"source": "a calculated one from the Alexandria database", "space_group": "Cmcm", "cell": {"a": 4.835, "b": 15.649, "c": 23.281}, "sites": [["K", "4a", 0, 0, 0], ["K", "4c", 0, 0.1936, 0.25], ["K", "8f", 0, 0.2662, 0.5918], ["K", "8f", 0, 0.4485, 0.1658], ["Te", "4c", 0, 0.8429, 0.25], ["Br", "8f", 0, 0.0932, 0.1284], ["Br", "8f", 0, 0.3614, 0.0393]]}}, "notes_on_the_results": {"notes": ["The relaxed crystal is itself among the listed phases, one from Alexandria.", "No moments survive from a start with parallel spins.", "The band gap is direct, at Γ. The valence bands are as high at the zone-boundary point k = (0, 1, 0), to within 0.01 eV. Here k is in the reciprocal axes of the conventional cell."], "on_the_method": {"known_error": "On compounds with a large volume per atom in our tests, it missed measured formation enthalpies by 0.06 eV per atom and volumes by 1.7% on average. Its competing phases and elements may have used any of our builds. Put on one zero, their energies agreed within 0.13 meV per atom in nine of ten, but about one magnetic run in fifty ended in another state."}}, "run_times": {"relaxation_and_ground_state": ["The learned potential PET-MAD, first guess at the structure, which DFT may not use (22 atoms): 12 s on 4 vCPUs (AMD EPYC).", "r²SCAN+rVV10 single point (22 atoms, 15 k-points, spin-polarised): 13 s on 16 vCPUs (Intel Xeon).", "r²SCAN+rVV10 single point (22 atoms, 12 k-points): 14 s on 4 vCPUs (Intel Xeon).", "r²SCAN+rVV10 relaxation, 2 runs (22 atoms): 19 s (15 k-points, 6 steps) and 20 s (48 k-points, 2 steps) on 16 vCPUs (Intel Xeon).", "r²SCAN+rVV10 single point with band energies, 2 runs (22 atoms, 15 k-points): 12 s (bands at 8 k-points) and 15 s (bands at 28 k-points) on 16 vCPUs (Intel Xeon).", "r²SCAN+rVV10+SOC single point with band energies (22 atoms, 12 k-points, bands at 10 k-points): 34 s on 16 vCPUs (Intel Xeon).", "Together these used 32 vCPU-minutes."]}}